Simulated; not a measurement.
{"material": "amorphous Zr₅₆Nb₂₆Hf₁₈ oxide", "family": "optical oxide films and glasses", "design": {"base": "Zr", "second": "Hf", "second_percent": 18, "third": "Nb", "third_percent": 26, "fourth": null, "fourth_percent": 0}, "nominal_atomic_percent": {"Hf": 5.75, "Nb": 8.31, "O": 68.05, "Zr": 17.89}, "method": "The learned potential PET-MAD-S 1.6 cooled 6 melts of about 101 atoms (starting temperature 4000 to 4400 K) at 87 to 96 K/ps, with its pressure corrected to DFT's, to 45% of their starting temperature, and then to 300 K in a few ps. r²SCAN+rVV10 then relaxed each glass's atoms and volume at 0 K. Springs kept the hot anions from pairing. So fast a quench leaves more disorder than a real glass has, and the composition may really crystallise or unmix. VASP then calculated the cells in r²SCAN+rVV10 at one k-point, without spin. A cell counts as relaxed if no force is over 0.15 eV/Å. A learned potential proposes how the ions follow a strain or a field, and directions in which it slides are pinned. That can leave one cell's modulus a fifth too high. The moduli are Voigt's averages, an upper bound. Neighbours are counted within 1.32 times the cation's usual distance to its three nearest anions, and their means are over the cations. The mean bond length averages each kind of bond's median. The formation energy is from the elements' crystals and molecules, whose runs had their own cutoff and k-meshes, with no correction. The electrons' responses are plain r²SCAN's. The spectrum is of independent electrons on a finer mesh, with the empty bands raised by HSE06's shift. Tauc's line is fitted where α is 30,000 to 200,000 per cm, and no gap is given where it ends well below the cells' lowest transitions. The index is at 633 nm, from ε∞ in a finite field, with that spectrum's dispersion.", "check_against_measurements": {"summary": "Against measurements on dense films and bulk glasses of oxides and oxynitrides, this method's mean error, and its root-mean-square error in a change, were: density 1% low and 5% (45 cases); Young's modulus 18% low and 21% (29 cases); index 1% high and 3% (34 cases); dielectric constant κ 3% low and 37% (76 cases); Tauc gap 13% low and 23% (31 cases, and 1 with no value). Over amorphous materials of all sorts, they were 1% high and 2% for 50 bond lengths, and 1% high and 13% for 53 coordination numbers. No formation energy or thermal conductivity was compared.", "properties": {"density": {"bar": "met", "least_change_taken_as_resolved": "12%"}, "Young's modulus": {"bar": "missed, with an error in a change of 21% (23% among films), against a bar of 11% and 64% for predicting no change", "least_change_taken_as_resolved": "26%"}, "refractive index": {"bar": "missed, with an error in a change of 4.1% among films, against a bar of 3.5% and 19% for predicting no change", "least_change_taken_as_resolved": "7%"}, "dielectric constant κ": {"bar": "missed, with an error in a change of 37% (45% among films), against a bar of 15% and 90% for predicting no change", "least_change_taken_as_resolved": "57%"}, "Tauc gap": {"bar": "missed, with an error in a change of 23%, against a bar of 9% and 39% for predicting no change", "least_change_taken_as_resolved": "26%"}, "mean bond length": {"bar": "missed, with an error in a change of 2.7% among films, against a bar of 2% and 22% for predicting no change", "least_change_taken_as_resolved": "4%"}, "mean coordination number": {"bar": "missed, with an error in a change of 13% (15% among films), against a bar of 10% and 69% for predicting no change", "least_change_taken_as_resolved": "17%"}}}, "known_limit": "In the comparison with measurements, five of nine films with much La or Zr had a calculated κ of 1.6 to 1.8 times the measured one, though two of LaLuO₃ had a third too little. So a rise in κ that comes from adding either may not be real.", "density_g_per_cm3": {"mean": 5.983, "standard_error": 0.055, "cells": 6}, "youngs_modulus_gpa": {"mean": 127.826, "standard_error": 3.004, "cells": 6}, "refractive_index": {"mean": 2.211, "standard_error": 0.007, "cells": 4}, "static_dielectric_constant": {"mean": 22.935, "standard_error": 0.43, "cells": 4}, "tauc_gap_ev": {"mean": 4.422, "standard_error": 0.049, "cells": 4}, "mean_coordination": {"mean": 6.409, "standard_error": 0.048, "cells": 6}, "mean_bond_length_angstrom": {"mean": 2.097, "standard_error": 0.002, "cells": 6}, "formation_energy_ev_per_atom": {"mean": -3.446, "standard_error": 0.01, "cells": 6}, "reuss_lower_bound_on_youngs_modulus_gpa": 118.887, "neighbours": {"Hf": {"O": {"number": 6.629, "median_distance_angstrom": 2.114}}, "Nb": {"O": {"number": 5.96, "median_distance_angstrom": 1.997}}, "O": {"Hf": {"number": 0.564, "median_distance_angstrom": 2.114}, "Nb": {"number": 0.725, "median_distance_angstrom": 1.997}, "Zr": {"number": 1.72, "median_distance_angstrom": 2.133}}, "Zr": {"O": {"number": 6.546, "median_distance_angstrom": 2.133}}}, "spectrum": {"note": "Near and below the gap it includes the defect states that so fast a quench leaves.", "photon_energy_ev": [3.4, 3.9, 4.4, 4.9, 5.4, 5.9, 6.4, 6.9, 7.4], "epsilon_2": [0.0, 0.0, 0.035, 0.408, 1.492, 2.888, 4.285, 5.189, 5.666]}, "notes_on_the_results": {"remarks": ["HSE06's highest filled and lowest empty levels at Γ, which may be a defect's, lie 4.52, 4.18, 4.43, 4.45 eV apart in the cells. It puts the six levels on each side of the gap 1.09 eV further apart, on average, than r²SCAN does.", "Tauc's line is fitted to the cells' mean r²SCAN spectrum of independent electrons, raised by that much, where α is 30,000 to 200,000 cm⁻¹. α first reaches 10,000 cm⁻¹ at 4.60 eV and 100,000 cm⁻¹ at 5.20 eV.", "The cells' own indices are 2.211, 2.229, 2.208, 2.194, and those cells' mean density is 6.015 g/cm³."]}, "run_times": ["melt and quench on the learned potential PET-MAD-S 1.6 (with VASP's single points, to correct its pressure), 6 runs (100 to 104 atoms): 5,436 to 6,025 s each on 4 vCPUs (Intel Xeon).", "r²SCAN+rVV10 relaxation in VASP, 6 runs (100 to 104 atoms): 302 to 1,540 s each on 16 vCPUs (AMD EPYC, Intel Xeon).", "r²SCAN response to a field in VASP, 4 runs (100 to 104 atoms): 2,064 to 3,366 s each on 16 vCPUs (AMD EPYC).", "r²SCAN+rVV10 force constants in VASP, 4 runs (100 to 104 atoms): 432 to 932 s each on 16 vCPUs (AMD EPYC, Intel Xeon).", "r²SCAN+rVV10 elastic constants in VASP, 6 runs (100 to 104 atoms): 825 to 1,786 s each on 16 vCPUs (AMD EPYC, Intel Xeon).", "HSE06 levels in VASP, 4 runs (100 to 104 atoms): 222 to 403 s each on 16 vCPUs (AMD EPYC, Intel Xeon).", "r²SCAN optical spectrum in VASP, 4 runs (100 to 104 atoms): 733 to 972 s each on 16 vCPUs (AMD EPYC, Intel Xeon)."]}